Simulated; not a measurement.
{"formula": "Mg3ZnO4", "space_group": "P4/mmm", "property": "quasiparticle band gap", "method": {"name": "G₀W₀ from r²SCAN with the DFT code's correction for the incomplete basis and the self-energy's off-diagonal terms, without phonons or spin–orbit coupling, but for the values that name the coupling", "program": "The DFT code, with the basis correction and the off-diagonal terms from", "known_error": "In our tests on 8 compounds of Zn, G₀W₀ from r²SCAN with the basis correction and the self-energy's diagonal alone missed 4 measured band gaps by 0.3 eV on average (by 11% in the median) and by 0.6 at worst, and was too wide in 3 and too narrow in 1. It lay from 0.13 eV below to 1.20 eV above the 4 measured optical gaps, which excitons can lower, and differed from them by 18% in the median. Spin–orbit coupling was included in those tests. This record also has the off-diagonal terms, which usually narrow the gaps of Zn's oxides. With them and with spin–orbit coupling, in 3 compounds of Zn, G₀W₀ from r²SCAN missed 3 measured band gaps by 0.2 eV on average (by 9% in the median) and by 0.3 at worst, and was too wide in 2 and too narrow in 1."}, "notes": ["For the gap with spin–orbit coupling, each band edge is moved as the coupling moves it in r²SCAN.", "Excitons absorb light below this gap: by some tens of meV in a covalent semiconductor, by up to several tenths of an eV in an oxide, and by 1 to 4 eV where molecular ions or separate groups, such as NO₂⁻ or VO₄³⁻, hold them."], "caution": "Some of these results are doubtful; see the notes after them.", "structure": {"cell": {"a": 2.987, "c": 8.439}, "sites": [["Mg", "1a", 0, 0, 0], ["Mg", "2h", 0.5, 0.5, 0.2505], ["Zn", "1b", 0, 0, 0.5], ["O", "1c", 0.5, 0.5, 0], ["O", "1d", 0.5, 0.5, 0.5], ["O", "2g", 0, 0, 0.2476]], "relaxed_in": "r²SCAN", "starting_structure": "a calculated one from the Alexandria database"}, "values": {"band_gap_eV": 5.6, "gap_type": "indirect", "valence_top_at": "R", "conduction_bottom_at": "Γ", "least_direct_gap_eV": 6.53, "least_direct_gap_at": "Γ", "numerical_error_eV": 0.25, "quasiparticle_weight_at_valence_top": 0.79, "quasiparticle_weight_at_conduction_bottom": 0.85, "gap_between_the_same_states_in_r²SCAN_eV": 3.37, "gap_between_the_same_states_with_bare_exchange_eV": 13.7, "band_gap_with_spin_orbit_eV": 5.6, "least_direct_gap_with_spin_orbit_eV": 6.52}, "ground_state": {"method": "r²SCAN", "program": "dft", "energy_above_hull_meV_per_atom": 24, "band_gap_eV": 3.37, "magnetic_order": "none"}, "notes_on_the_results": {"notes": ["In r²SCAN the valence-band top is at X, where G₀W₀'s band is too near its own top to tell which is higher.", "On 128 k-points, with the screening and the empty bands cut off at 100 eV, G₀W₀'s gap is an unconverged 5.19 eV between the two states that form the edges with the basis correction, but before the bands mix. Extrapolating the mesh, from 64 and 128 points, changes that by −0.01 eV. The DFT code's own correction for the incomplete basis, taken from two further runs on that finer mesh, one without it and one with it and with the program's own choice of bands and screening cutoff, changes it by +0.55 eV. The self-energy's off-diagonal terms, which let the bands mix, are from one more run on that mesh, and change the gap by −0.12 eV. The numerical error is about ±0.25 eV, mostly from the basis. The basis's share of that error isn't measured for this crystal, but is taken as 40% of the correction, and at least 0.25 eV. That of the mixing isn't estimated, and is left out.", "Where r²SCAN mixes Zn's filled 3d levels into the valence top, the off-diagonal terms can undo part of that and raise the top, though no second code has checked by how much.", "The weights Z, the gaps between the same states and any remark on the bands' order are for the states before they mix.", "The compact d levels of Zn converge very slowly with the basis in GW, so where they form a band edge, the gap rests on the DFT code's correction for that basis, and may be off by a few tenths of an eV. Its accuracy isn't established for Zn, where the error may be larger.", "Spin–orbit coupling changes r²SCAN's gap by under 0.02 eV.", "The quasiparticle equation is linearised, but for the off-diagonal terms' effect, which is the difference between its roots with and without them. The weights Z are from the runs without the basis correction.", "The DFT code gives the quasiparticle levels and their correction for the basis, and our own scripts extrapolate them in k-points and interpolate them onto a denser mesh of k-points."]}, "run_times": {"this_property": ["G₀W₀@r²SCAN quasiparticle energies with their ground state, 2 runs (8 atoms, 204 bands, 100 eV screening cutoff): 13 s (64 k-points) and 21 s (128 k-points) on 4 vCPUs (AMD EPYC).", "r²SCAN single point with band energies (8 atoms, 128 k-points, bands at 22 k-points): 6 s on 4 vCPUs (AMD EPYC).", "G₀W₀@r²SCAN quasiparticle energies without the basis correction, with their ground state (8 atoms, 128 k-points, 204 bands, 100 eV screening cutoff): 2.1 min on 4 vCPUs (Intel Xeon).", "G₀W₀@r²SCAN quasiparticle energies with the basis correction, with their ground state (8 atoms, 128 k-points, 153 bands, 100 eV screening cutoff): 2.3 min on 4 vCPUs (Intel Xeon).", "G₀W₀@r²SCAN quasiparticle energies with the basis correction and off-diagonal terms, with their ground state (8 atoms, 128 k-points, 153 bands, 100 eV screening cutoff): 38 s on 4 vCPUs (Intel Xeon).", "r²SCAN+SOC single point with band energies (8 atoms, 128 k-points, with a search for the band edges over many further k-points): 6 s on 16 vCPUs (AMD EPYC).", "Together these used 24 vCPU-minutes."]}}